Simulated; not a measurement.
{"property": "adsorption energy", "adsorbate": "Br2", "adsorbate_name": "bromine", "adsorbate_formula": "Br2", "surface": "bare Rh(111)", "series": ["Adsorption of the halogens on bare Rh(111), changing the halogen", "Adsorption of Br2 on the close-packed faces of bare metals, changing the metal"], "definition": "The energy of the slab with one adsorbate, less those of the relaxed clean slab and the free adsorbate, so that a negative one means binding. It has no zero-point, thermal or spin–orbit term.", "method": "Plane-wave PAW DFT, with a dipole correction and Gaussian smearing of 0.2 eV, extrapolated to none. r²SCAN+rVV10 relaxed the slabs at a cutoff of 570 eV with a shifted 2×2 mesh, and their energies are single points with a Γ-centred 3×3 mesh. rev-vdW-DF2, vdW-DF2 and RPBE each relaxed the lowest structure and its references again, with no search of its own (so a looser form may be lower in it) and with the slab scaled to its own lattice, at 510 eV (570 for vdW-DF2). The free adsorbate is in a box, at Γ with 0.01 eV of smearing. The DFT code's cutoffs are the middle of a smooth edge, and its single points have its search for lower electronic states. The slab's runs have no spin, though r²SCAN+rVV10 would lower the clean one's free energy at this smearing by 0.10 eV by making it magnetic, which is probably an artefact.", "slab": "The slab was cut from the bulk crystal, with 4 atomic layers. The lowest 2 are held at the bulk's places. Its cell has 64 Rh, and one adsorbate on one side, which is 1.01 per nm².", "search": "The learned potential PET-MAD with D3 and another learned potential proposed poses from 208 starts and 24 further moves. DFT took a few steps in 6 trials, and went on to relax 3. The search was for the whole molecule, and didn't look for its reactions, whose products may lie much lower. Starts were put in contact, so a barrier may lie between the gas and a structure here.", "known_errors": "Against 21 measured energies of atoms, CH₃, CO and NO on late transition metals, most at a higher coverage than ours, r²SCAN+rVV10 failed our check. It missed them by 0.55 eV on average (23% of their mean), always binding too strongly, and changes between like cases by 0.14 eV (38%). The other methods' errors in the energies were 20% in rev-vdW-DF2, 8% in vdW-DF2 and 8% in RPBE. For CO and NO alone r²SCAN+rVV10's error was 51%, and it put CO on another site on 4 of 5 metals where it is measured on top. None of those adsorbates had Br. Against the RPA on its own structures, on Cu, Ru, Mo and TiN, r²SCAN+rVV10 bound molecules more strongly by 0.42 eV on average (44%, in 38 cases), and atoms and radicals by 0.45 eV (12%, in 17). rev-vdW-DF2 did so by 21% and 13%. In 70 random cases, two searches that were at least as thorough as this one differed by over 0.05 eV in five (by up to 1.2 eV, or about 50%), and in a sixth only one of them found a minimum with the molecule whole. So a lower structure is missed in a few per cent or more. In 25 cases, 1.3 to 2 times the area moved the energy by 0.02 eV on average (1%), and 0.19 at most. On ten metallic faces two more held layers moved CO's and O's energies by 0.06 eV on average (2%), and by 0.13 at most.", "outcome": "No start stayed whole when DFT relaxed it, even one that began with no bond to the surface, so there is no value for the whole adsorbate. The rest is for the lowest product of those starts or of the same at other sites, which needn't be the lowest that there is.", "energy_of_that_product_eV": {"r²SCAN+rVV10": -4.83, "rev-vdW-DF2": -4.3, "vdW-DF2": -3.48, "RPBE": -3.31}, "agreement": "The 4 functionals agree on the sign. They span 1.52 eV, or 31% of r²SCAN+rVV10's value.", "in_r²SCAN+rVV10": {"geometry": {"about": "A bond here is a distance within 0.4 Å of the sum of two covalent radii, or 0.3 Å with H.", "binding": "It is split into 2 × Br (bonded to the surface's Rh). Within the adsorbate 1 Br–Br bond opened.", "bonds_to_the_surface": {"adsorbate Br to surface Rh": {"ang": [2.53, 2.53, 2.54, 2.54, 2.55, 2.56], "bond_index_ICOBI": [0.29, 0.29, 0.28, 0.28, 0.27, 0.27]}}, "height_of_its_lowest_Br_over_the_outermost_Rh_ang": 2.0, "largest_move_in_the_slab_but_for_H_ang": {"Rh": 0.07}, "shortest_distance_to_its_periodic_images_ang": 6.69}, "rVV10's_term_within_the_whole_eV": -0.46, "bader_charges_e": {"net_on_the_adsorbate's_atoms": -0.57, "at_its_closest_bonds_before_and_after": {"adsorbate Br": [0.0, -0.28], "surface Rh": [-0.06, 0.03]}}, "dipole_of_the_free_adsorbate_debye": 0.0, "work_function_clean_and_covered_eV": [5.23, 5.0], "d_band_centre_of_the_clean_site_from_the_fermi_level_eV": {"Rh": -1.91}, "structure": {"about": "In Å, from the slab's nearest atom, with z along the outward normal.", "cell_ang": [[10.714, 0.0, 0.0], [-5.357, 9.279, 0.0], [0.0, 0.0, 23.0]], "adsorbate": ["Br -1.37 -0.77 1.98", "Br -4.05 -3.92 2.02"], "nearest_atoms_of_the_slab": ["Rh 0.00 0.00 0.00", "Rh -2.70 -4.68 0.02", "Rh -2.77 0.01 0.01", "Rh -5.42 -4.67 0.02", "Rh -1.35 -2.37 -0.01", "Rh -4.10 -2.33 0.01", "Rh -1.40 2.33 -0.03", "Rh -4.05 -7.00 -0.04", "Rh 1.32 -2.36 -0.04", "Rh -6.77 -2.32 -0.04"]}}, "as_the_other_functionals_relaxed_it": {"rev-vdW-DF2": {"lattice_longer_by_percent": 0.6, "bond_from_its_Br_to_Rh_ang": 2.54}, "vdW-DF2": {"lattice_longer_by_percent": 4.3, "bond_from_its_Br_to_Rh_ang": 2.67}, "RPBE": {"lattice_longer_by_percent": 1.7, "bond_from_its_Br_to_Rh_ang": 2.57}}, "orbital_levels_from_the_vacuum_eV": {"about": "An empty level within 1.2 eV of the vacuum is left out.", "r²SCAN+rVV10": {"free_adsorbate": {"highest_filled": -7.11, "lowest_empty": -4.46}}}, "runs_below": "They are those on the slab with its adsorbate, and any that ran out of memory. The references' had like inputs, and are left out with their warnings. The first steps were stopped after six on purpose, which the DFT code can call a failure.", "run_times": ["relaxations with a learned potential, and not DFT (66 atoms): 17 s on one shared H100.", "search for poses with the learned potential PET-MAD-S 1.6.0 and D3 (66 atoms): 351 s on 16 vCPUs (Intel Xeon).", "r²SCAN+rVV10 first steps from several poses in the DFT code, 2 runs (66 atoms): 207 to 687 s each on 8 vCPUs (AMD EPYC).", "r²SCAN+rVV10 relaxation, 3 runs (66 atoms): 74 to 688 s each on 8 vCPUs (AMD EPYC, Intel Xeon).", "r²SCAN+rVV10 single point (66 atoms): 564 s on 8 vCPUs (AMD EPYC).", "rev-vdW-DF2 relaxation (66 atoms): 147 s on 8 vCPUs (Intel Xeon).", "rev-vdW-DF2 single point (66 atoms): 95 s on 8 vCPUs (Intel Xeon).", "vdW-DF2 relaxation (66 atoms): 99 s on 8 vCPUs (AMD EPYC).", "vdW-DF2 single point (66 atoms): 288 s on 8 vCPUs (Intel Xeon).", "RPBE relaxation (66 atoms): 106 s on 8 vCPUs (Intel Xeon).", "RPBE single point (66 atoms): 71 s on 8 vCPUs (AMD EPYC)."]}